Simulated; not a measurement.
{"property": "hyperfine couplings of a paramagnetic defect, as ESR and ENDOR would see them", "host": "4H-SiC", "formula": "SiC", "defect": "Rh on a site of Si", "symbol": "Rh_Si", "charge": 0, "spin_S": "1/2", "lies_on": "the hexagonal site of Si", "method": "Every coupling is calculated by DFT, and not measured, in the plane-wave PAW program VASP 6.6.1 (a patched build), with the tensors as in Szász, Hornos, Marsman and Gali (Phys. Rev. B 88, 075202). Each is under its method's name: the screened hybrid HSE06; DD-PBE0, an unscreened hybrid with a share of 1/ε∞ = 0.151 of exact exchange (with ε∞ from r²SCAN in our DFT code); the meta-GGA r²SCAN; or the GGA PBEsol. With less exact exchange a trapped carrier tends to spread further. The cell has 160 sites, on r²SCAN's lattice from our DFT code, with the Γ point alone, a cutoff of 400 eV and the PAW files C, Rh_sv_GW and Si_GW. The starting structure and the spin came from an earlier search over sites, shapes and spins, in r²SCAN and HSE06 in our DFT code. That state was first relaxed more tightly in HSE06 in that program. HSE06 relaxed it at that spin, aiming at forces under 0.05 eV/Å. Each method was then made self-consistent at that one structure and spin, from HSE06's orbitals. To show the one k-point's error, which is probably smaller in the hybrids, PBEsol was also run on a 2×2×2 Monkhorst–Pack mesh. The contact term includes VASP's perturbative term for the core's polarisation at C and Rh, which VASP finds with a GGA's potential in every method. It leaves out the frozen core's polarisation at Si. The calculation is scalar-relativistic, with no spin–orbit coupling, and so has no g shift and no orbital term. It has no vibrations either. Nuclear spins, moments and abundances are from EasySpin's table, after Stone (IAEA INDC(NDS)-0658 and 0650).", "lab_check": "For transition-metal guests' own nuclei, the method missed its check against 28 measured couplings: HSE06's median error in a coupling's size was 39%, with 8 within 30%. DD-PBE0's was 39%, r²SCAN's 51% and PBEsol's 48%. Even the 16 d³ and d⁵ ions of V to Fe, which have little orbital moment, were all too small in size in HSE06, by 30 to 57%. The 5 d⁷ and d⁸ ions of Co, Ni and Cu, whose orbital term is left out, were all too large, by 15 to 216%. For nuclei other than transition-metal guests' own, the method passed its check against 73 measured couplings of 45 centres: HSE06's median error in a coupling's size was 7%, with 65 within 30%. DD-PBE0's was 7%, r²SCAN's 10% and PBEsol's 19%. HSE06's median error in 16 measured quadrupole couplings' sizes was 8%, and 58 of 71 centres had the point group of their source's model. Signs weren't checked, and many of the measured values were read from abstracts or from others' tables. Another 8 measured centres have no finished calculation.", "known_error": "In tests in HSE06 on a few centres, the largest coupling of the atom with the most spin changed by up to 7% in a cell twice as large (5 centres, in SiC, AlN, Si₃N₄ and HfO₂), by up to 3% with a higher cutoff and finer grids (9 centres), and by under 1% when relaxed further (10). In the first two of those tests, weaker couplings changed by up to 11% and 6%. All of those were at the Γ point. For five more centres in smaller cells of InGaZnO₄, In₂O₃ and ZnO, three of them at a mean-value point, the higher cutoff and finer grids changed none by over 4%. In narrower gaps the spin reaches further, and the errors are larger: for Se⁺ in Si, in PBEsol, 512 sites on a mesh changed the nearest Si's coupling by about 20%, and a weaker one by over a factor of two. Each PAW file was tested on a few small radicals or free ions, against all-electron X2C in PySCF in the same functional, with the coupling's operator by our own code. Each isotope below has VASP's error in a for the worst test with s-like spin, and for the worst with pure p or d spin, whose a comes from polarisation alone, where there was such a test. Those errors are percentages of the all-electron HSE06 value, and a positive one lies on the side away from zero. With p or d spin, much of r²SCAN's and PBEsol's difference from HSE06 in a is this error in the core's treatment, so b and the atoms' spins compare the functionals more fairly. The field gradients weren't tested in that way. Quadrupole couplings of B, Zn, Ga, Ge and In may be somewhat off. Searching 47 defects again, with three times the random moves, found a state that was over 0.1 eV lower at 5 of their 154 stable charges (3%), all in oxides.", "definitions": "Couplings are for H = S·A·I, with the state's whole spin S, and include the sign of the isotope's magnetic moment. The isotropic part a is the contact term. The axial part b is half of the dipolar principal value of largest size, so an axial tensor has a + 2b along its axis and a − b across it. At g = 2, 28.0 MHz splits a line by 1 mT. Vzz is the electric field gradient's principal value of largest size, and η is |Vxx − Vyy|/|Vzz|. In the methods other than HSE06, b and Vzz are from the principal values whose axes lie nearest to HSE06's. An atom's spin is the net spin, in electrons, of all the space that is nearer to it than to any other atom, so a vacancy's is shared among its neighbours. The parts by angular momentum are those within its PAW sphere, which misses much of a diffuse orbital and can take in some of a neighbour's. Places are in Å from the defect's middle. They and the axes are in the Cartesian frame of the primitive cell below. A small v is a vacancy.", "notes": ["Spin lies in the d shell of Rh. Except in high-spin d⁵ and octahedral d³, the missing orbital term can change its couplings by up to a factor of three, or even their sign."], "structure_in_HSE06": {"in_words": "One Rh lies on a 4-fold site of Si, with 4 C at 1.98 to 2.06 Å.", "atoms_as_element_x_y_z_spin": ["Rh 0.00 0.00 0.00 0.42", "C 0.00 1.85 -0.70 0.04", "C 1.61 -0.93 -0.70 0.04", "C -1.61 -0.93 -0.70 0.04", "C 0.00 0.00 2.06 0.19"]}, "spin_on_all_atoms_by_element": {"HSE06": {"C": 0.42, "Rh": 0.42, "Si": 0.16}, "DD-PBE0": {"C": 0.43, "Rh": 0.4, "Si": 0.17}, "r²SCAN": {"C": 0.44, "Rh": 0.4, "Si": 0.16}, "PBEsol": {"C": 0.46, "Rh": 0.34, "Si": 0.2}, "PBEsol on the mesh": {"C": 0.45, "Rh": 0.35, "Si": 0.2}}, "isotopes": {"¹⁰³Rh": {"I": "1/2", "γ/2π_MHz/T": -1.348, "natural_abundance_percent": 100.0, "tests_on_radicals": {"with pure d spin": {"all_electron_a_in_HSE06_MHz": 95.3, "VASP's_error_percent": {"HSE06": 2, "r²SCAN": 7, "PBEsol": 1}}}}, "¹³C": {"I": "1/2", "γ/2π_MHz/T": 10.708, "natural_abundance_percent": 1.07, "tests_on_radicals": {"with s-like spin": {"all_electron_a_in_HSE06_MHz": 288, "VASP's_error_percent": {"HSE06": 1, "r²SCAN": 9, "PBEsol": 5}}, "with pure p spin": {"all_electron_a_in_HSE06_MHz": 83.2, "VASP's_error_percent": {"HSE06": 5, "r²SCAN": 40, "PBEsol": 19}}, "VASP's_error_in_b_in_HSE06_percent": 3}}, "²⁹Si": {"I": "1/2", "γ/2π_MHz/T": -8.465, "natural_abundance_percent": 4.6832, "tests_on_radicals": {"with s-like spin": {"all_electron_a_in_HSE06_MHz": -416, "VASP's_error_percent": {"HSE06": 1, "r²SCAN": -5, "PBEsol": 2}}, "with pure p spin": {"all_electron_a_in_HSE06_MHz": -145, "VASP's_error_percent": {"HSE06": 3, "r²SCAN": -15, "PBEsol": 8}}, "VASP's_error_in_b_in_HSE06_percent": -1}}}, "about_the_shells": "No symmetry was imposed on the runs. The approximate point group has those of the crystal's operations that keep the nearby atoms within 0.07 Å (0.2 Å in a flexible network, if its bonds match), and the main spins and their couplings within 15%, in HSE06 or on a mesh if one was run. Spins and tensors are averaged over it, since the supercell and its k-point often have less symmetry than the defect. Where they split like nuclei by more than that, the group found is too low. A shell is the nuclei of one element that lie about as far from the defect's middle and whose principal values match within about 5% of the largest, by symmetry or by chance. Its values are their mean, and its place, neighbours and axis are those of one of them. Only the defect's own atoms, those with the most spin and the most strongly coupled are given, and none that lies nearly as close to the defect's image in the next cell. The values are for one frozen structure, whose spin can be gathered on fewer atoms than ESR finds. A real centre that hops or tunnels between like distortions shows their average, and one on another of the host's sites may differ.", "approximate_point_group": "C3v", "shells": [{"nucleus": "¹⁰³Rh", "count": 1, "role": "the defect's own and the one with the most spin in HSE06", "place_Å": "0.00 0.00 0.00", "neighbours": "4 C at 1.98 to 2.06 Å", "spin_on_each_atom": {"HSE06": 0.422, "DD-PBE0": 0.398, "r²SCAN": 0.396, "PBEsol": 0.345, "PBEsol on the mesh": 0.346}, "spin_in_its_sphere_in_HSE06": {"p": 0.044, "d": 0.322}, "isotropic_a_MHz": {"HSE06": 22.0, "DD-PBE0": 18.7, "r²SCAN": 23.2, "PBEsol": 8.9, "PBEsol on the mesh": 9.3}, "core's_part_of_a_in_HSE06_MHz": 7.45, "axial_b_MHz": {"HSE06": -24.0, "DD-PBE0": -23.1, "r²SCAN": -21.7, "PBEsol": -21.1, "PBEsol on the mesh": -20.9}, "principal_values_in_HSE06_MHz": [46.0, 46.0, -25.9], "axis_of_b_in_HSE06": "0.00 0.00 1.00"}, {"nucleus": "¹³C", "count": 1, "place_Å": "0.00 0.00 2.06", "from_the_nearest_atom_with_the_most_spin_Å": 2.06, "neighbours": "3 Si at 1.84 to 1.85 Å and 1 Rh at 2.06 Å", "spin_on_each_atom": {"HSE06": 0.191, "DD-PBE0": 0.187, "r²SCAN": 0.193, "PBEsol": 0.174, "PBEsol on the mesh": 0.178}, "spin_in_its_sphere_in_HSE06": {"s": 0.009, "p": 0.093}, "isotropic_a_MHz": {"HSE06": 48.3, "DD-PBE0": 43.0, "r²SCAN": 54.6, "PBEsol": 34.8, "PBEsol on the mesh": 35.1}, "core's_part_of_a_in_HSE06_MHz": -19.1, "axial_b_MHz": {"HSE06": 17.5, "DD-PBE0": 17.1, "r²SCAN": 18.4, "PBEsol": 15.5, "PBEsol on the mesh": 15.9}, "principal_values_in_HSE06_MHz": [83.3, 30.8, 30.8], "axis_of_b_in_HSE06": "0.00 0.00 1.00"}, {"nucleus": "²⁹Si", "count": 3, "place_Å": "-1.54 -0.89 -2.56", "from_the_nearest_atom_with_the_most_spin_Å": 3.12, "neighbours": "4 C at 1.87 to 1.89 Å", "spin_on_each_atom": {"HSE06": 0.023, "DD-PBE0": 0.025, "r²SCAN": 0.023, "PBEsol": 0.026, "PBEsol on the mesh": 0.026}, "spin_in_its_sphere_in_HSE06": {"s": 0.002, "p": 0.003, "d": 0.006}, "isotropic_a_MHz": {"HSE06": -20.6, "DD-PBE0": -20.9, "r²SCAN": -21.7, "PBEsol": -22.1, "PBEsol on the mesh": -21.7}, "axial_b_MHz": {"HSE06": -1.55, "DD-PBE0": -1.5, "r²SCAN": -1.58, "PBEsol": -1.35, "PBEsol on the mesh": -1.28}, "principal_values_in_HSE06_MHz": [-23.7, -19.3, -18.7], "axis_of_b_in_HSE06": "-0.37 -0.21 0.90"}, {"nucleus": "¹³C", "count": 3, "place_Å": "3.09 -1.78 -3.17", "from_the_nearest_atom_with_the_most_spin_Å": 4.77, "neighbours": "4 Si at 1.88 to 1.89 Å", "spin_on_each_atom": {"HSE06": 0.015, "DD-PBE0": 0.016, "r²SCAN": 0.017, "PBEsol": 0.017, "PBEsol on the mesh": 0.016}, "spin_in_its_sphere_in_HSE06": {"s": 0.002, "p": 0.008}, "isotropic_a_MHz": {"HSE06": 12.5, "DD-PBE0": 12.9, "r²SCAN": 14.5, "PBEsol": 13.8, "PBEsol on the mesh": 13.3}, "core's_part_of_a_in_HSE06_MHz": -1.39, "axial_b_MHz": {"HSE06": 1.54, "DD-PBE0": 1.59, "r²SCAN": 1.64, "PBEsol": 1.67, "PBEsol on the mesh": 1.51}, "principal_values_in_HSE06_MHz": [15.6, 11.0, 10.9], "axis_of_b_in_HSE06": "0.66 -0.38 -0.65"}, {"nucleus": "²⁹Si", "count": 3, "place_Å": "-1.54 -0.89 2.54", "from_the_nearest_atom_with_the_most_spin_Å": 3.1, "neighbours": "4 C at 1.85 to 1.89 Å", "spin_on_each_atom": {"HSE06": 0.01, "DD-PBE0": 0.011, "r²SCAN": 0.01, "PBEsol": 0.012, "PBEsol on the mesh": 0.012}, "spin_in_its_sphere_in_HSE06": {"s": -0.001, "p": -0.002, "d": 0.005}, "isotropic_a_MHz": {"HSE06": 11.9, "DD-PBE0": 10.3, "r²SCAN": 11.9, "PBEsol": 6.56, "PBEsol on the mesh": 6.36}, "axial_b_MHz": {"HSE06": -0.55, "DD-PBE0": -0.53, "r²SCAN": -0.63, "PBEsol": -0.48, "PBEsol on the mesh": -0.41}, "principal_values_in_HSE06_MHz": [12.6, 12.4, 10.8], "axis_of_b_in_HSE06": "0.26 0.15 0.95"}, {"nucleus": "¹³C", "count": 3, "place_Å": "0.00 1.79 4.43", "from_the_nearest_atom_with_the_most_spin_Å": 4.78, "neighbours": "4 Si at 1.87 to 1.89 Å", "spin_on_each_atom": {"HSE06": 0.011, "DD-PBE0": 0.011, "r²SCAN": 0.012, "PBEsol": 0.012, "PBEsol on the mesh": 0.013}, "spin_in_its_sphere_in_HSE06": {"s": 0.001, "p": 0.005}, "isotropic_a_MHz": {"HSE06": 8.44, "DD-PBE0": 8.38, "r²SCAN": 9.28, "PBEsol": 8.11, "PBEsol on the mesh": 6.73}, "core's_part_of_a_in_HSE06_MHz": -0.86, "axial_b_MHz": {"HSE06": 1.1, "DD-PBE0": 1.13, "r²SCAN": 1.19, "PBEsol": 1.19, "PBEsol on the mesh": 1.32}, "principal_values_in_HSE06_MHz": [10.6, 7.36, 7.31], "axis_of_b_in_HSE06": "0.00 0.30 0.95"}, {"nucleus": "¹³C", "count": 3, "place_Å": "-1.61 -0.93 -0.70", "from_the_nearest_atom_with_the_most_spin_Å": 1.99, "neighbours": "3 Si at 1.87 to 1.89 Å and 1 Rh at 1.99 Å", "spin_on_each_atom": {"HSE06": 0.041, "DD-PBE0": 0.042, "r²SCAN": 0.041, "PBEsol": 0.045, "PBEsol on the mesh": 0.044}, "spin_in_its_sphere_in_HSE06": {"p": 0.013}, "isotropic_a_MHz": {"HSE06": -2.66, "DD-PBE0": -2.61, "r²SCAN": -0.09, "PBEsol": -1.82, "PBEsol on the mesh": -2.08}, "core's_part_of_a_in_HSE06_MHz": -3.05, "axial_b_MHz": {"HSE06": 4.32, "DD-PBE0": 4.27, "r²SCAN": 4.35, "PBEsol": 4.05, "PBEsol on the mesh": 3.84}, "principal_values_in_HSE06_MHz": [-7.42, -6.53, 5.97], "axis_of_b_in_HSE06": "0.39 0.23 0.89"}, {"nucleus": "²⁹Si", "count": 3, "caution": "Some of these results are doubtful; see the notes after them.", "place_Å": "-3.09 -1.78 5.04", "from_the_nearest_atom_with_the_most_spin_Å": 6.17, "neighbours": "4 C at 1.87 to 1.89 Å", "spin_on_each_atom": {"HSE06": 0.003, "DD-PBE0": 0.003, "r²SCAN": 0.003, "PBEsol": 0.003, "PBEsol on the mesh": 0.003}, "spin_in_its_sphere_in_HSE06": {"p": 0.001}, "isotropic_a_MHz": {"HSE06": -5.45, "DD-PBE0": -5.77, "r²SCAN": -6.25, "PBEsol": -6.35, "PBEsol on the mesh": -3.85}, "axial_b_MHz": {"HSE06": -0.37, "DD-PBE0": -0.38, "r²SCAN": -0.43, "PBEsol": -0.39, "PBEsol on the mesh": -0.45}, "principal_values_in_HSE06_MHz": [-6.19, -5.11, -5.06], "axis_of_b_in_HSE06": "0.86 0.50 -0.06", "notes_on_the_results": {"caution": ["Between the one k-point and the mesh, PBEsol differs by over a third in this shell's largest hyperfine coupling, so every method is rough there."]}}], "agreement_between_methods": {"about": "Each is against HSE06. The overlap is 1 − Σ|s − s′|/Σ(|s| + |s′|) over all atoms, and is 1 where their spins are the same. The counts and the mean are over the shells above that have a principal value of 5 MHz or more in HSE06, and the mean is of the changes' sizes, in the principal value whose axis lies nearest to that of HSE06's largest.", "DD-PBE0": {"overlap_of_the_atoms'_spins": 0.97, "shells_with_the_same_sign_of_a": "8 of 8", "same_strongest_shell": true, "mean_change_in_the_largest_principal_value_percent": 6}, "r²SCAN": {"overlap_of_the_atoms'_spins": 0.97, "shells_with_the_same_sign_of_a": "8 of 8", "same_strongest_shell": true, "mean_change_in_the_largest_principal_value_percent": 11}, "PBEsol": {"overlap_of_the_atoms'_spins": 0.91, "shells_with_the_same_sign_of_a": "8 of 8", "same_strongest_shell": true, "mean_change_in_the_largest_principal_value_percent": 20}}, "host_crystal": {"space_group": "P6_3mc", "primitive_cell_Å": ["3.0779 0.0000 0.0000", "-1.5390 2.6655 0.0000", "0.0000 0.0000 10.0772"], "supercell_matrix": [[0, 4, 0], [2, -1, -1], [-5, -2, 0]], "nearest_image_Å": 12.3}, "run_times": ["a rough start in PBEsol or PBEsol+U, an HSE06 relaxation, and the couplings in HSE06 and then in the three other methods, and in PBEsol on a mesh, in VASP (160 atoms): 3,977 s on 16 vCPUs (Intel Xeon)."]}